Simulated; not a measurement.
{"formula": "Ca2TeF2", "space_group": "I4/mmm", "property": "large polarons", "method": {"name": "r²SCAN, by Fröhlich's model and Feynman's solution of it, from the band masses, the Born charges and the vibrations at Γ", "program": "dft", "known_error": "In our tests on six simple semiconductors and halides, the electrons' coupling lay within 20% of the value that follows from measurements in five (listed by Devreese, arXiv:cond-mat/0004497) and was half of it in CuCl (whose measured phonon we took from memory), and holes, edges of d or f bands and compounds of Pb, Bi or Po weren't tested."}, "notes": ["Spin–orbit coupling is left out. Where an edge is made of the levels of Te, other than s levels, it can change that carrier's mass severalfold, and the other values change with the mass.", "Masses are in electron masses, at the polar phonons' energy from each band edge, and α is the Fröhlich coupling. The model leaves out short-range forces, which can trap a carrier whatever its α.", "Here k is in the reciprocal vectors of the cell that is given.", "The remaining notes are on the crystal's structure and ground state.", "The gap in r²SCAN is typically 20 to 30% too narrow, by our tests."], "values": {"electron_frohlich_coupling": 3.97, "electron_polaron_binding_meV": 152, "electron_polaron_mass_m_e": null, "hole_frohlich_coupling": 3.42, "hole_polaron_binding_meV": 131, "hole_polaron_mass_m_e": null, "mean_longitudinal_polar_phonon_meV": 35}, "structure": {"cell": {"a": 3.957, "c": 12.455}, "sites": [["Ca", "4e", 0, 0, 0.351], ["Te", "2a", 0, 0, 0], ["F", "4d", 0, 0.5, 0.25]], "relaxed_in": "r²SCAN", "starting_structure": "a calculated one from the Alexandria database"}, "ground_state": {"method": "r²SCAN", "program": "dft", "energy_above_hull_meV_per_atom": 42, "magnetic_order": "none"}, "notes_on_the_results": {"notes": ["ε∞ is 4.57 and ε₀ is 14.0, and 1/ε∞ − 1/ε₀, as a mean over directions, is 0.149. The longitudinal polar modes that screen most lie between 15 and 50 meV. One mean stands for them only roughly.", "Electrons, at the zone-boundary point k = (0.5, 0.5, 0): the conductivity mass is 1.1, and α uses ⟨√m⟩² = 1.6. Summed over the polar modes, α is 3.97, and with a mean phonon of 36 meV the length √(ħ/2mω) is 8.1 Å. The polaron is bound by 152 meV, and its mass is 5.0. With the band's anisotropy, the coupling adds to the polaron's mass, to first order, as α = 5.55 would in a round band. By direction and band, the masses run from about 0.76 to 40 or more, so one mass stands for them only roughly. The polaron's mass counts as no value, since at so strong a coupling it rises steeply with any error in α, and the carrier may trap itself.", "Holes, at the zone-boundary point k = (0.5, 0, 0.5): the conductivity mass is 0.52, and α uses ⟨√m⟩² = 1.2. Summed over the polar modes, α is 3.42, and with a mean phonon of 36 meV the length √(ħ/2mω) is 9.4 Å. The polaron is bound by 131 meV, and its mass is 2.5. With the band's anisotropy, the coupling adds to the polaron's mass, to first order, as α = 6.13 would in a round band. By direction and band, the masses run from about 0.19 to 210 or more, so one mass stands for them only roughly. The polaron's mass counts as no value, since at so strong a coupling it rises steeply with any error in α, and the carrier may trap itself.", "Each band within 0.12 eV of an edge is calculated out to 0.4 Å⁻¹ from it, and interpolated smoothly between the calculated directions. The conductivity mass is from the carriers' mean squared speed in those bands, by Boltzmann's weights. Their kT is set to two fifths of the phonons' energy, so that a parabolic band's current would be carried at that energy.", "For the coupling and the range of masses, a band is taken as a parabola in each direction, which understates α and the polaron's mass where it flattens further out. Where it doesn't reach the phonons' energy, the parabola is fitted where it comes nearest to that, and is rough. In the coupling, a split-off band counts by its Boltzmann factor at 300 K, or is left out if it's over 0.04 eV away and flat in some direction. A polaron's mass is the conductivity mass times the factor that Feynman's whole solution gives for the ellipsoid that best fits its band."]}, "run_times": {"this_property": ["r²SCAN DFPT Γ-point phonons, permittivity and Born charges with their ground state (5 atoms, 147 k-points, further k-points of its own for the field's response): 65 s on 4 vCPUs (Intel Xeon).", "r²SCAN single point with band energies, 2 runs (5 atoms, 100 k-points): 12 s (bands at 42 k-points) and 14 s (bands at 105 k-points) on 4 vCPUs (Intel Xeon).", "r²SCAN single point with band energies (5 atoms, 100 k-points, bands at 169 k-points): 8 s on 4 vCPUs (Intel Xeon).", "Together these used 6.6 vCPU-minutes."]}}